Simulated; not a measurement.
{"formula": "KIO4", "space_group": "I4_1/a", "property": "Bader charges", "method": {"name": "r²SCAN, with Bader's analysis of the density", "program": "our DFT code", "known_error": "In our tests on over 100 crystals, our DFT code's and VASP's mean charges of an element differed by 0.01 e in the median, and by about 0.3 e at most, in perchlorates, where our DFT code's match a calculation with all the electrons."}, "notes": ["A Bader charge is not an oxidation state: in a salt it's usually smaller, and in an alloy it also counts how the atoms share the space.", "Our own script averages the atoms' charges, and gives any maximum of the density on a bond between two like atoms of a non-metal or metalloid to those atoms.", "The values leave out spin–orbit coupling.", "The remaining notes are on the crystal's structure and ground state.", "The gap in r²SCAN is typically 20 to 30% too narrow, by our tests."], "values": {"mean_charges_e": {"K": 0.9, "I": 3.4, "O": -1.08}, "mean_basin_volumes_Å3": {"K": 19.4, "I": 11.8, "O": 17.9}}, "structure": {"origin_choice": 2, "cell": {"a": 5.746, "c": 12.481}, "sites": [["K", "4a", 0, 0.25, 0.125], ["I", "4b", 0, 0.25, 0.625], ["O", "16f", 0.1334, 0.0314, 0.7046]], "relaxed_in": "r²SCAN", "starting_structure": "a calculated one from the Materials Project"}, "ground_state": {"method": "r²SCAN", "program": "our DFT code", "energy_above_hull_meV_per_atom": 78, "magnetic_order": "none"}, "run_times": {"this_property": ["Our DFT code, r²SCAN single point with Bader charges (12 atoms, 200 k-points): 11 s on 4 vCPUs (AMD EPYC)."]}}